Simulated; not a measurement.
{"formula": "Ag2ZrSe3", "space_group": "P1", "property": "effective masses", "method": {"name": "r²SCAN without spin–orbit coupling or phonons, as the bare bands' conductivity masses, averaged over each edge's carriers at 300 K", "program": "The DFT code and BoltzTraP2 26.3.1", "known_error": "In our tests against HSE06 with spin–orbit coupling, r²SCAN's mean masses were 8% off for the electrons of 12 semiconductors and 13% off for the holes of nine, which were mostly too light."}, "notes": ["A carrier's mass is the harmonic mean over directions.", "The distance to the next band is the least at one k-point, among the states within 0.1 eV of the edge.", "Coordinates of k are in the reciprocal axes of the conventional cell.", "The remaining notes are on the crystal's structure and ground state.", "r²SCAN puts Cu's and Ag's filled d levels too high, so such a compound's gap is typically 0.6 to 1.1 eV too narrow, and can close."], "values": {"electron_mass_mₑ": 0.79, "electron_masses_by_direction_mₑ": {"at 7° from [1−10]": 0.42, "at 25° from [01−1]": 0.84, "at 7° from [111]": 4.3}, "electron_density_of_states_mass_mₑ": 1.9, "effective_density_of_conduction_states_at_300_K_per_cm3": 6.5e+19, "conduction_bottom_at": "near k = (0.34, 0.33, −0.24)", "distance_to_the_next_conduction_band_eV": 0.25, "hole_mass_mₑ": 1.0, "hole_masses_by_direction_mₑ": {"at 16° from [101]": 0.69, "at 17° from the normal to the ac plane": 0.99, "at 23° from [10−1]": 2.0}, "hole_density_of_states_mass_mₑ": 2.3, "effective_density_of_valence_states_at_300_K_per_cm3": 8.6e+19, "valence_top_at": "near k = (0.15, 0.43, 0.01)", "distance_to_the_next_valence_band_eV": 0.15}, "structure": {"cell": {"a": 6.823, "b": 6.892, "c": 6.92, "alpha": 60.69, "beta": 84.56, "gamma": 77.13}, "sites": [["Ag", "1a", 0, 0, 0], ["Ag", "1a", 0.0149, 0.2776, 0.4744], ["Ag", "1a", 0.0647, 0.67, 0.5251], ["Ag", "1a", 0.1977, 0.5404, 0.9942], ["Zr", "1a", 0.5509, 0.7915, 0.3561], ["Zr", "1a", 0.5899, 0.1037, 0.7029], ["Se", "1a", 0.3153, 0.8906, 0.6396], ["Se", "1a", 0.3217, 0.137, 0.0111], ["Se", "1a", 0.3599, 0.4833, 0.3625], ["Se", "1a", 0.7516, 0.4156, 0.7131], ["Se", "1a", 0.7848, 0.0509, 0.3704], ["Se", "1a", 0.7858, 0.7203, 0.0311]], "relaxed_in": "r²SCAN", "starting_structure": "a calculated one from the Alexandria database"}, "ground_state": {"method": "r²SCAN", "program": "dft", "energy_above_hull_meV_per_atom": 48, "magnetic_order": "none"}, "run_times": {"this_property": ["r²SCAN single point with band energies, 5 runs (12 atoms, 48 k-points): from 19 s (bands at 112 k-points) to 60 s (bands at 320 k-points) on 16 vCPUs (AMD EPYC), summing to 3.4 min.", "r²SCAN single point with band energies (12 atoms, 48 k-points, bands at 2 k-points): 23 s on 4 vCPUs (AMD EPYC).", "BoltzTraP2, band interpolation and Boltzmann transport (12 atoms, 5 bands, 626 irreducible k-points): 12 s on 4 vCPUs (AMD EPYC).", "Together these used 57 vCPU-minutes."]}}